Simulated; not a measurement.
{"material": "amorphous B₆₃Sr₃₇ oxide", "family": "silicate glasses and oxynitrides", "design": {"base": "B", "second": "Sr", "second_percent": 37, "third": null, "third_percent": 0, "fourth": null, "fourth_percent": 0, "nitrogen": 0}, "nominal_atomic_percent": {"B": 27.21, "O": 56.8, "Sr": 15.98}, "method": "One cell of this glass, which learned potentials quenched from the melt and DFT then relaxed. One cell's values scatter about the glass's. Springs kept the hot anions from pairing. So fast a quench leaves more disorder than a real glass has, and the composition may really crystallise or unmix. VASP then calculated the cells in r²SCAN+rVV10 at one k-point, without spin. A cell counts as relaxed if no force is over 0.15 eV/Å. A learned potential proposes how the ions follow a strain or a field, and directions in which it slides are pinned. That can leave one cell's modulus a fifth too high. The moduli are Voigt's averages, an upper bound. Neighbours are counted within 1.32 times the cation's usual distance to its three nearest anions, and their means are over the cations. The mean bond length averages each kind of bond's median. The formation energy is from the elements' crystals and molecules, whose runs had their own cutoff and k-meshes, with no correction. The electrons' responses are plain r²SCAN's. The spectrum is of independent electrons on a finer mesh, with the empty bands raised by HSE06's shift. Tauc's line is fitted where α is 30,000 to 200,000 per cm, and no gap is given where it ends well below the cells' lowest transitions. The index is at 633 nm, from ε∞ in a finite field, with that spectrum's dispersion.", "check_against_measurements": {"summary": "Against measurements on dense films and bulk glasses of oxides and oxynitrides, this method's mean error, and its root-mean-square error in a change, were: density 1% low and 5% (45 cases); Young's modulus 18% low and 21% (29 cases); index 1% high and 3% (34 cases); dielectric constant κ 3% low and 37% (76 cases); Tauc gap 13% low and 23% (31 cases, and 1 with no value). Over amorphous materials of all sorts, they were 1% high and 2% for 50 bond lengths, and 1% high and 13% for 53 coordination numbers. No formation energy or thermal conductivity was compared.", "properties": {"density": {"bar": "met", "least_change_taken_as_resolved": "12%"}, "Young's modulus": {"bar": "missed, with an error in a change of 21% (23% among films), against a bar of 11% and 64% for predicting no change", "least_change_taken_as_resolved": "26%"}, "refractive index": {"bar": "missed, with an error in a change of 4.1% among films, against a bar of 3.5% and 19% for predicting no change", "least_change_taken_as_resolved": "7%"}, "dielectric constant κ": {"bar": "missed, with an error in a change of 37% (45% among films), against a bar of 15% and 90% for predicting no change", "least_change_taken_as_resolved": "57%"}, "Tauc gap": {"bar": "missed, with an error in a change of 23%, against a bar of 9% and 39% for predicting no change", "least_change_taken_as_resolved": "26%"}, "mean bond length": {"bar": "missed, with an error in a change of 2.7% among films, against a bar of 2% and 22% for predicting no change", "least_change_taken_as_resolved": "4%"}, "mean coordination number": {"bar": "missed, with an error in a change of 13% (15% among films), against a bar of 10% and 69% for predicting no change", "least_change_taken_as_resolved": "17%"}}}, "atoms_in_the_cell": {"B": 28, "O": 58, "Sr": 16}, "density_g_per_cm3": 3.372, "youngs_modulus_gpa": 52.817, "mean_coordination": 4.841, "mean_bond_length_angstrom": 2.109, "formation_energy_ev_per_atom": -2.887, "bulk_modulus_gpa": 50.477, "shear_modulus_gpa": 19.922, "failures": [], "structure_from_the_learned_potential": {"cubic_cell_side_angstrom": 10.933, "positions_angstrom": {"B": [[8.784, 9.261, 1.92], [10.267, 2.405, 1.373], [0.251, 5.956, 9.597], [3.943, 10.592, 6.681], [7.971, 6.079, 4.276], [10.411, 2.955, 7.232], [6.996, 1.384, 2.657], [3.719, 4.754, 9.798], [0.519, 5.694, 4.868], [7.967, 0.813, 5.0], [3.551, 4.964, 7.419], [6.698, 1.248, 9.558], [1.22, 9.959, 8.833], [6.658, 4.962, 2.492], [7.486, 6.441, 0.58], [5.788, 5.061, 8.518], [10.575, 9.171, 8.001], [10.462, 5.47, 7.151], [4.878, 8.52, 7.44], [2.106, 7.831, 9.853], [7.505, 10.933, 0.58], [2.034, 10.224, 3.799], [2.696, 1.221, 2.322], [4.669, 2.248, 3.792], [2.387, 1.059, 7.718], [3.921, 9.323, 2.589], [6.38, 9.226, 1.981], [2.029, 6.751, 3.14]], "O": [[7.184, 4.926, 3.806], [7.583, 8.902, 2.581], [5.845, 8.711, 8.329], [2.955, 4.938, 8.657], [4.798, 7.663, 6.399], [0.145, 6.203, 6.174], [1.686, 6.732, 1.856], [5.382, 4.664, 2.288], [5.119, 0.007, 6.18], [5.275, 8.869, 2.736], [3.4, 9.802, 3.794], [10.659, 9.998, 9.153], [9.809, 3.366, 2.04], [3.377, 1.994, 3.296], [7.312, 7.002, 4.972], [1.739, 0.361, 2.916], [10.336, 5.946, 8.428], [1.943, 9.257, 9.864], [8.726, 10.256, 0.981], [3.304, 9.254, 1.435], [8.667, 6.512, 10.826], [10.369, 2.652, 8.541], [7.058, 5.366, 8.417], [10.741, 2.126, 6.234], [5.346, 1.211, 9.673], [4.768, 2.984, 4.884], [5.127, 4.844, 9.731], [3.333, 7.372, 9.935], [7.756, 1.832, 5.855], [7.274, 1.324, 1.311], [7.958, 1.121, 3.579], [9.468, 8.802, 7.389], [0.979, 9.131, 7.605], [6.301, 10.103, 0.955], [3.283, 6.79, 3.652], [7.53, 0.245, 10.099], [7.34, 2.204, 8.825], [0.595, 4.44, 4.48], [9.927, 8.656, 2.253], [4.978, 4.791, 7.384], [7.553, 5.336, 1.508], [1.759, 0.359, 8.724], [3.761, 9.466, 7.488], [9.281, 6.023, 4.02], [5.682, 1.702, 2.984], [0.161, 4.926, 10.427], [1.119, 9.59, 4.482], [0.901, 7.149, 9.786], [10.791, 1.54, 0.63], [9.895, 4.261, 6.832], [6.427, 7.235, 0.43], [2.917, 5.14, 6.278], [2.702, 2.347, 7.853], [3.205, 4.318, 0.003], [0.949, 6.787, 4.123], [2.79, 0.437, 6.517], [2.842, 1.375, 1.021], [8.301, 10.491, 5.35]], "Sr": [[7.855, 7.646, 8.894], [4.077, 6.556, 1.172], [0.647, 10.023, 0.953], [9.854, 8.464, 4.801], [4.934, 2.722, 0.705], [1.477, 2.768, 10.009], [10.318, 6.032, 1.736], [4.445, 9.765, 10.153], [2.135, 2.856, 5.42], [6.278, 9.136, 5.018], [5.005, 5.591, 4.909], [2.369, 7.869, 5.925], [5.591, 2.23, 7.065], [9.283, 3.433, 4.497], [8.745, 4.128, 9.693], [9.022, 0.6, 7.771]]}}, "structure_relaxed_by_dft": {"cubic_cell_side_angstrom": 10.903, "positions_angstrom": {"B": [[8.844, 9.224, 1.878], [10.104, 2.508, 1.361], [0.118, 5.97, 9.612], [4.18, 10.499, 6.808], [7.993, 6.135, 4.228], [10.333, 2.945, 7.217], [6.916, 1.284, 2.583], [3.632, 4.847, 9.775], [0.498, 5.71, 4.884], [7.938, 0.835, 4.928], [3.499, 4.939, 7.388], [6.634, 1.195, 9.502], [1.315, 9.963, 8.832], [6.653, 4.909, 2.372], [7.442, 6.578, 0.735], [5.73, 5.108, 8.519], [10.651, 9.262, 7.925], [10.368, 5.475, 7.141], [4.932, 8.345, 7.496], [2.001, 7.789, 9.927], [7.467, 10.733, 0.479], [2.126, 10.206, 3.851], [2.628, 1.242, 2.288], [4.628, 2.246, 3.713], [2.53, 1.112, 7.758], [3.999, 9.282, 2.572], [6.444, 8.74, 1.717], [2.053, 6.669, 3.196]], "O": [[7.185, 5.024, 3.672], [7.685, 8.783, 2.522], [5.773, 8.348, 8.523], [2.878, 4.982, 8.615], [4.873, 7.597, 6.371], [0.093, 6.218, 6.182], [1.702, 6.538, 1.92], [5.404, 4.502, 2.204], [5.405, 10.754, 6.362], [5.319, 8.831, 2.681], [3.489, 9.8, 3.798], [10.709, 10.121, 9.052], [9.609, 3.463, 2.011], [3.335, 2.114, 3.153], [7.361, 6.965, 5.059], [1.761, 0.371, 2.978], [10.206, 5.973, 8.416], [1.902, 9.216, 9.915], [8.758, 10.201, 0.907], [3.287, 9.205, 1.459], [8.479, 6.897, 10.858], [10.254, 2.641, 8.526], [7.022, 5.348, 8.42], [10.676, 2.124, 6.213], [5.276, 1.131, 9.62], [4.741, 2.953, 4.828], [5.039, 5.041, 9.734], [3.2, 7.261, 10.011], [7.726, 1.863, 5.785], [7.129, 1.162, 1.239], [7.91, 1.142, 3.505], [9.553, 8.904, 7.283], [1.099, 9.124, 7.609], [6.388, 9.785, 0.736], [3.318, 6.737, 3.688], [7.511, 0.194, 9.969], [7.236, 2.217, 8.809], [0.561, 4.455, 4.483], [10.052, 8.726, 2.234], [4.932, 4.747, 7.393], [7.494, 5.274, 1.298], [1.958, 0.348, 8.752], [3.86, 9.364, 7.541], [9.295, 6.089, 3.931], [5.598, 1.588, 2.949], [10.902, 4.927, 10.428], [1.239, 9.618, 4.618], [0.756, 7.158, 9.862], [10.651, 1.651, 0.626], [9.824, 4.264, 6.815], [6.358, 7.363, 1.093], [2.896, 5.106, 6.223], [2.595, 2.442, 7.826], [3.143, 4.303, 10.888], [0.992, 6.802, 4.178], [3.156, 0.541, 6.628], [2.668, 1.335, 0.967], [8.299, 10.489, 5.277]], "Sr": [[7.972, 7.595, 8.619], [3.997, 6.447, 1.235], [0.617, 10.197, 0.91], [9.907, 8.551, 4.738], [4.81, 2.612, 0.663], [1.393, 2.805, 9.97], [10.299, 6.151, 1.695], [4.394, 9.692, 10.146], [2.092, 2.842, 5.371], [6.299, 9.099, 4.855], [5.043, 5.546, 4.918], [2.442, 7.847, 5.939], [5.559, 2.209, 6.993], [9.226, 3.452, 4.47], [8.604, 4.059, 9.722], [8.929, 0.594, 7.709]]}}, "run_times": ["melt and quench on the learned potential PET-MAD-S 1.6 (with VASP's single points, to correct its pressure), 6 runs (97 to 102 atoms): 5,573 to 7,190 s each on 4 vCPUs (AMD EPYC).", "r²SCAN+rVV10 relaxation in VASP, 6 runs (97 to 102 atoms): 400 to 1,805 s each on 16 vCPUs (AMD EPYC, Intel Xeon).", "r²SCAN response to a field in VASP, 4 runs (97 to 102 atoms): 604 to 1,749 s each on 16 vCPUs (AMD EPYC, Intel Xeon).", "r²SCAN+rVV10 force constants in VASP, 4 runs (97 to 102 atoms): 419 to 858 s each on 16 vCPUs (AMD EPYC).", "r²SCAN+rVV10 elastic constants in VASP, 5 runs (97 to 102 atoms): 1,308 to 1,887 s each on 16 vCPUs (AMD EPYC, Intel Xeon).", "HSE06 levels in VASP, 4 runs (97 to 102 atoms): 102 to 195 s each on 16 vCPUs (AMD EPYC, Intel Xeon).", "r²SCAN optical spectrum in VASP, 4 runs (97 to 102 atoms): 403 to 975 s each on 16 vCPUs (AMD EPYC, Intel Xeon).", "r²SCAN+rVV10 elastic constants in VASP, with no result: 1,884 s on 16 vCPUs (AMD EPYC)."]}